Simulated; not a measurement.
{"film": "amorphous InGaZnO₄ of low density (5.53 g/cm³)", "defect": "one added O", "series": "Added O atoms in amorphous InGaZnO₄ of low density (5.53 g/cm³), from site to site", "method": "Plane-wave PAW DFT in our DFT code, at the one k-point (¼, ¼, ¼) and at the film's own fixed lattice. r²SCAN found the structures, with the middle of a smooth cutoff at 330 eV in the searches and then at 540 eV. HSE06, DD-PBE0 and HISS are single points at those structures, at 510 eV. DD-PBE0 has 1/ε∞ = 0.292 of exact exchange, by the film's calculated ε∞, and HISS is a double range-separated hybrid. An even number of electrons was relaxed without spin, and then tested for a lower magnetic state in r²SCAN, but in the hybrids only at a peroxide's saddles with a narrow gap. \"HSE06, relaxed\" is no single point, but has each structure converged again in HSE06. At each charge DFT relaxed starting structures about the site. Where a first round of those gave a form of the wanted sort, with an even number of electrons, a learned potential proposed more. The lowest form of that sort was taken, which needn't be the lowest in the cell. Where hops were searched, it then settled, step by step, into any lower minimum that it reaches with its charge kept, either over less than 0.2 eV or, if that minimum is no hop away, by a way no higher than its lowest hop. The film wasn't annealed about it. At −2 the added O is an oxide ion like the rest, and is taken to be the one that is left over when all O are matched to the perfect film's sites by the least movement. At 0 two O are bonded, as a peroxide. The first starts lay within about 3.5 Å of the chosen O, and were followed wherever they relaxed to. The charge −1, which has one hole within 4.2 Å of the added O, was searched from their forms. A single hole counts as trapped if two atoms have at least 0.45 of its spin in r²SCAN, by Hirshfeld's moments. r²SCAN tends to spread a hole, and to distort the film too little about it. It may find none where a hybrid would, and the hybrids' single points may bind one too weakly. That, or a missed form, would make the correlation energy U too low. So a hole was also relaxed in HSE06 directly, with the metals pushed back from one O near the defect, and the spin set there. It began from r²SCAN's lowest minimum, or from the form with no hole, and r²SCAN's starts may include its result. In \"HSE06, relaxed\", levels and comparisons between sites take the lower of the two forms, unless that hole went over 4.2 Å away. Where it's over 0.1 eV the lower, those comparisons leave out the other methods' values that involve this charge, as a film's means always do. They leave out those values in every method where HSE06's hole didn't stay at the defect, and r²SCAN's lies over 0.2 eV above one that spread or went elsewhere. A formation energy has the Fermi level at the same method's conduction edge, counts O from ½O₂ at rest, and has Kumagai and Oba's correction for a charge's images. A level (q/q′) is the Fermi level at which those charges' lowest forms tie. Unless they say otherwise, levels are counted from the same method's conduction edge in the perfect cell, with its atoms at rest, so a positive one is in the band. The valence edge is that cell's highest filled level, and a level under it means that the holes would rather be in the band. Two charges' forms may lie at different places, and what is calculated from both then includes the energy of that move. The edges are from a 2×2×2 mesh through Γ. Electrons that spread over more than a quarter of the atoms are the band's, and give no value. Atoms' charges and spins, lengths and harmonic wavenumbers are r²SCAN's, the last with all but the defect's own atoms held. A free energy adds the ideal gases, those atoms' modes and an O₂'s spin states, less the chosen O's three modes for each O of the film that those atoms include or replace, and no other change in the film's vibrations or edges. To see whether the glass itself had relaxed, each of r²SCAN's forms was undone and relaxed, which can miss a gain. A form one hop away wasn't, and may include one. It's the end of a hop that was recorded, and others may end lower. In, Ga and Zn count as bonded to O, F or N within 2.65, 2.35 and 2.5 Å, and to Cl within 0.35 more. Two anions are bonded within 2.1 Å, or 2.3 with Cl. A metal's count of O leaves out an added O₂. Its bond to O is broken or made if it passes that length by 0.15 Å on both sides. Coordinates are in Å from the middle of the defect's anions, or from the O that has most of a lone hole, as are a form's distances to the chosen site and to other forms. The film's change leaves out any atom that is added or taken out, with its bonds.", "film's_making": "The film is modelled by 8 cubic, periodic and stoichiometric cells of 168 atoms, with no surface and no hydrogen of their own. A learned potential cooled each from a melt, at 10 K/ps from 1,900 to 700 K, in a swollen box that it then released, which left it less dense, with wider voids. r²SCAN relaxed the cells to zero pressure, though a cube keeps a shear stress of about 1 GPa, and aged them: it put a vacancy (neutral, and +2) or a proton at each O, or a hydride beside each metal atom, relaxed, undid that and relaxed again, and kept any form that was over 0.04 eV lower with no O–O or metal–metal bond. A wider search can still find lower ones. A sputtered or ALD film isn't made so, and its structure may differ.", "known_errors": "At 30 sites of ten such defects in three compositions, r²SCAN's search was repeated with up to twice the starts and other random shakes. Of their 55 forms, 51 kept their energy within 0.05 eV. The other four differed by 0.3 to 0.5 eV (20 to 35% of r²SCAN's mean gap), two each way, so a search can miss a lower form. In cells four times as large, relaxed again in r²SCAN at the lower cutoff and with no new search, 55 formation energies moved by 0.13 eV, and 39 levels by 0.12 (root mean squares; both about 9% of that gap). Those of charged added O, of two holes and of two trapped electrons moved by up to 0.5. At the same structures, 16 r²SCAN levels differed in VASP by 0.04 eV, and 47 formation energies by 0.08 (root mean squares; 3 and 6% of that gap). From each method's conduction edge, 27 two-electron levels of added O, and of N, F or Cl in an O's place, lay on average 0.60 eV higher in r²SCAN than in the RPA with G₀W₀'s edge, and 0.42 higher in HSE06 (20 and 14% of G₀W₀'s gap). DD-PBE0's and HISS's differed from the RPA's by 2 and 4% of it (root mean squares).", "lab_check": "No energy or level of this defect in an amorphous film was compared with a measurement, so those and their trends with composition are unchecked. We found no sound measured energy of a peroxide of In, Ga or Zn. In crystals, the enthalpies of making Li₂O₂, SrO₂ and BaO₂ from their metals' oxides and O₂ were compared with measured ones, at 298 K and with r²SCAN's harmonic modes. HSE06's were too high by 0.29 eV for each added O (a root mean square; 49% of their size), which misses our bar of 0.2 eV, DD-PBE0's by 49%, HISS's by 41% and r²SCAN's by 27%. HSE06's changes between metals were off by 17% of the measured changes, within our bar of 50%. HSE06's gap of amorphous InGaZnO₄ is 21% under measured ones, and DD-PBE0's and HISS's are 8 to 9% over.", "cell": {"atoms": "In24 Ga24 Zn24 O96", "side_Å": 12.94, "film's_density_g/cm³": 5.53}, "site": "cell 2, site 116, an O that was chosen at random, apart from its cell's others", "cell's_gap_eV": {"r²SCAN": 1.25, "HSE06": 2.41, "DD-PBE0": 3.51, "HISS": 3.3, "HSE06, relaxed": 2.49}, "calculated_static_permittivity_in_the_correction": 11.0, "charges": [{"charge": "0", "starting_structures": "42", "it_is": "a peroxide ion", "bonds": ["O–O at 1.466 Å"], "its_anions": [{"atom": "O", "its_metals_(and_how_many_O_each_has)": "Zn at 1.89 Å (4 O), In at 2.10 Å (6 O)", "Bader_charge_e": -0.71}, {"atom": "O", "its_metals_(and_how_many_O_each_has)": "Ga at 1.88 Å (4 O), Zn at 2.13 Å (5 O)", "Bader_charge_e": -0.68}], "from_the_chosen_site_Å": 3.17, "film's_change": {"furthest_move": "O by 0.69 Å", "move_over_0.5_Å": "1 O", "bonds_broken": "1 Ga–O and 1 Zn–O"}, "atoms_within_3.5_Å_xyz": "O 0.43 0.50 0.32; O -0.43 -0.50 -0.32; Ga 0.82 -1.12 -1.57; Zn 0.39 2.16 -0.59; Zn -2.22 0.37 -1.07; In 0.73 0.65 2.39; O 2.49 -0.71 -0.93; O -1.09 1.98 -1.79; O -2.98 0.62 0.68; O -0.93 2.11 2.16; O -0.23 -1.34 2.87; O 0.53 -0.36 -3.25; O 0.08 -2.79 -1.81; Ga 3.00 -1.44 0.66; O 1.75 1.99 -2.17; O 1.82 -2.83 0.94", "its_own_atoms'_wavenumbers_cm⁻¹": [929, 567, 532, 347, 290, 216], "formation_energy_eV": {"r²SCAN": 1.0, "HSE06": 1.1, "DD-PBE0": 1.06, "HISS": 0.89, "HSE06, relaxed": 1.09}, "to_add_for_a_free_energy_eV": {"against": "0.2 bar of O₂"}}, {"charge": "−1", "starting_structures": "21, of which 5 spread the hole over many atoms", "its_anions": [{"atom": "O", "its_metals_(and_how_many_O_each_has)": "Zn at 1.93 Å (5 O), Zn at 1.98 Å (6 O), In at 2.22 Å (6 O), In at 2.25 Å (6 O)", "Bader_charge_e": -1.15, "spin": 0.25}], "atoms_with_at_least_0.1_of_the_hole's_spin": [{"atom": "O", "its_metals_(and_how_many_O_each_has)": "Zn at 1.93 Å (5 O), Zn at 1.98 Å (6 O), In at 2.22 Å (6 O), In at 2.25 Å (6 O)", "Bader_charge_e": -1.15, "spin": 0.25, "is_the_defect's_own_atom": true}, {"atom": "O", "its_metals_(and_how_many_O_each_has)": "Ga at 1.91 Å (5 O), Zn at 1.95 Å (6 O), In at 2.16 Å (6 O)", "Bader_charge_e": -1.19, "spin": 0.2, "from_the_first_Å": 2.7, "is_the_defect's_own_atom": false}, {"atom": "Zn", "Bader_charge_e": 1.44, "spin": 0.13, "from_the_first_Å": 1.98, "is_the_defect's_own_atom": false}, {"atom": "O", "its_metals_(and_how_many_O_each_has)": "Zn at 2.03 Å (6 O), In at 2.11 Å (6 O), In at 2.13 Å (6 O), In at 2.17 Å (6 O)", "Bader_charge_e": -1.25, "spin": 0.1, "from_the_first_Å": 2.62, "is_the_defect's_own_atom": false}], "from_the_chosen_site_Å": 5.22, "film's_change": {"furthest_move": "Zn by 0.66 Å", "move_over_0.5_Å": "1 Zn and 1 O", "bonds_broken": "2 Zn–O", "bonds_made": "1 In–O and 2 Zn–O"}, "atoms_within_3.5_Å_xyz": "O 0.00 0.00 0.00; Zn 1.11 0.09 -1.58; Zn -1.23 -1.37 0.74; In 0.74 0.96 1.86; In -1.47 1.60 -0.62; O 0.43 1.97 -1.64; O -0.62 -0.54 2.49; O -1.36 -2.07 -1.08; O -0.51 2.49 1.06; O -2.80 -0.02 -0.16; O 2.12 -0.69 2.08; O 1.69 -1.82 -1.93; O 2.24 2.14 0.80; O 0.25 -3.04 1.12; Ga 1.37 3.11 -0.55", "formation_energy_eV": {"r²SCAN": -0.34, "HSE06": 0.23, "DD-PBE0": -0.16, "HISS": -0.02, "HSE06, relaxed": 0.09}, "of_which_the_images'_correction_in_r²SCAN_eV": 0.14, "the_hole_as_it_relaxed_in_HSE06_directly,_with_that_method's_lengths_and_spins": {"its_anions": [{"atom": "O", "its_metals_(and_how_many_O_each_has)": "Zn at 1.93 Å (5 O), In at 2.20 Å (6 O), In at 2.26 Å (6 O), Zn at 2.27 Å (6 O)", "spin": 0.58}], "atoms_with_at_least_0.1_of_the_hole's_spin": [{"atom": "O", "its_metals_(and_how_many_O_each_has)": "Zn at 1.93 Å (5 O), In at 2.20 Å (6 O), In at 2.26 Å (6 O), Zn at 2.27 Å (6 O)", "spin": 0.58, "is_the_defect's_own_atom": true}, {"atom": "O", "its_metals_(and_how_many_O_each_has)": "Ga at 1.83 Å (4 O), Zn at 2.01 Å (5 O), In at 2.17 Å (6 O), In at 2.57 Å (6 O)", "spin": 0.26, "from_the_first_Å": 2.36, "is_the_defect's_own_atom": false}], "from_the_chosen_site_Å": 5.36, "from_the_other_charges'_forms_Å": {"0": 5.1, "−2": 0.2}, "film's_change": {"furthest_move": "O by 0.40 Å", "bonds_broken": "1 Ga–O"}, "formation_energy_eV": {"HSE06, relaxed": 0.11}}}, {"charge": "−2", "starting_structures": "48", "it_is": "an oxide ion", "its_anions": [{"atom": "O", "its_metals_(and_how_many_O_each_has)": "Zn at 1.95 Å (5 O), Zn at 1.97 Å (5 O), In at 2.12 Å (6 O), In at 2.23 Å (6 O)", "Bader_charge_e": -1.29}], "from_the_chosen_site_Å": 5.25, "film's_change": {"furthest_move": "O by 0.78 Å", "move_over_0.5_Å": "2 O and 1 Zn", "bonds_broken": "3 Zn–O", "bonds_made": "1 In–O and 3 Zn–O"}, "atoms_within_3.5_Å_xyz": "O 0.00 0.00 0.00; Zn 1.07 0.04 -1.63; Zn -1.25 -1.45 0.46; In 0.78 0.98 1.71; In -1.42 1.56 -0.73; O 0.44 1.97 -1.79; O -0.47 2.53 0.91; O -1.25 -2.00 -1.46; O -2.81 -0.05 -0.35; O -0.43 -0.30 2.84; O 2.17 -0.70 1.97; O 0.27 -3.01 0.98; O 2.28 2.16 0.66; O 1.73 -1.84 -2.04; Ga 1.36 3.10 -0.69", "its_own_atoms'_wavenumbers_cm⁻¹": [526, 523, 381], "highest_filled_Kohn–Sham_level,_where_it's_over_the_valence_edge_and_lies_at_the_defect,_from_the_conduction_edge_eV": {"r²SCAN": -0.76, "HSE06": -1.9, "DD-PBE0": -3.0, "HISS": -2.81, "HSE06, relaxed": -1.95}, "formation_energy_eV": {"r²SCAN": -0.96, "HSE06": -1.09, "DD-PBE0": -2.05, "HISS": -2.01, "HSE06, relaxed": -1.16}, "of_which_the_images'_correction_in_r²SCAN_eV": 0.51, "to_add_for_a_free_energy_eV": {"against": "0.2 bar of O₂", "100 °C": 0.4}}], "between_the_charges'_forms_in_r²SCAN_Å": {"0 and −1": 5.0, "0 and −2": 5.1, "−1 and −2": 0.1}, "levels_from_the_conduction_edge_eV": {"(0/−2)": {"r²SCAN": -0.98, "HSE06": -1.1, "DD-PBE0": -1.55, "HISS": -1.45, "HSE06, relaxed": -1.12}, "(0/−1)": {"r²SCAN": -1.34, "HSE06": -0.87, "DD-PBE0": -1.22, "HISS": -0.91, "HSE06, relaxed": -1.0}, "(−1/−2)": {"r²SCAN": -0.62, "HSE06": -1.32, "DD-PBE0": -1.89, "HISS": -1.99, "HSE06, relaxed": -1.25}}, "those_levels_over_the_valence_edge_eV": {"(0/−2)": {"r²SCAN": 0.27, "HSE06": 1.31, "DD-PBE0": 1.96, "HISS": 1.85, "HSE06, relaxed": 1.36}, "(0/−1)": {"r²SCAN": -0.09, "HSE06": 1.53, "DD-PBE0": 2.3, "HISS": 2.39, "HSE06, relaxed": 1.49}, "(−1/−2)": {"r²SCAN": 0.63, "HSE06": 1.09, "DD-PBE0": 1.62, "HISS": 1.31, "HSE06, relaxed": 1.24}}, "correlation_energy_U,_the_second_electron's_level_less_the_first's_eV": {"r²SCAN": 0.72, "HSE06": -0.45, "DD-PBE0": -0.67, "HISS": -1.07, "HSE06, relaxed": -0.25}, "stablest_of_these_charges_at_the_conduction_edge,_before_any_hop": {"r²SCAN": "−2", "HSE06": "−2", "DD-PBE0": "−2", "HISS": "−2", "HSE06, relaxed": "−2"}, "those_methods_agree_on_it": true, "notes": ["At charge −2, this is the form into which it settled while its hops were searched, 0.56 eV under the first search's lowest in r²SCAN.", "In r²SCAN the level (0/−1) is under the valence edge, so that charge's holes would rather be in the band."], "note_on_the_runs": "A run of rough relaxations has up to four, with the time of all and the steps of the longest.", "run_times": ["rough r²SCAN relaxations of a search, in our DFT code, 54 runs (168 to 169 atoms): 126 to 1,099 s each on 4 vCPUs (AMD EPYC, AMD EPYC 9755, Intel Xeon).", "relaxations with a learned potential, and not DFT, 2 runs (169 atoms): 7 to 9 s each on one shared H100.", "r²SCAN relaxation and single point, in our DFT code, 9 runs (168 to 169 atoms): 182 to 709 s each on 8 vCPUs (AMD EPYC, AMD EPYC 9755, Intel Xeon).", "single points in HSE06, DD-PBE0, HISS, with the search for lower states, in our DFT code, 6 runs (169 atoms): 38 to 182 s each on one H100.", "HSE06 relaxation and single point, in our DFT code, 8 runs (169 atoms): 21 to 88 s each on one H100.", "r²SCAN force constants by finite differences, in our DFT code, 4 runs (168 to 169 atoms): 195 to 1,030 s each on 8 vCPUs (AMD EPYC, Intel Xeon).", "the molecule O₂ in each method, in our DFT code (2 atoms): 229 s on 8 vCPUs (AMD EPYC).", "HSE06 relaxation and single point, in our DFT code (169 atoms): 1,779 s on 16 vCPUs (AMD EPYC).", "rough r²SCAN relaxations of a search, in our DFT code (168 atoms): 52 s on 8 vCPUs (Intel Xeon).", "single points in HSE06, DD-PBE0, HISS, with the search for lower states, in our DFT code (168 atoms): 53 s on one H200.", "HSE06 relaxation and single point, in our DFT code (168 atoms): 19 s on one H200.", "single points in r²SCAN, HSE06, DD-PBE0, HISS, with the search for lower states, in our DFT code (168 atoms): 119 s on one H200.", "single points in HSE06, with the search for lower states, in our DFT code (168 atoms): 36 s on one H200."]}